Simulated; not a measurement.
{"formula": "TaRuP", "space_group": "Pnma", "property": "orbital make-up of the electronic states", "method": {"name": "r²SCAN, with Löwdin's projections of the states", "program": "our DFT code", "known_error": "In our tests on 61 crystals, our DFT code and VASP agreed within 0.05 eV on a centre and 1 point on a share nine times in ten, but another choice of orbitals often changes a share by 10 to 60% of itself, and typically moves a centre by 0.1 eV, or by 0.3 for an early metal's d and 0.7 for a metal's p."}, "notes": ["Our DFT code projects the states on free atoms' orbitals, made orthogonal by Löwdin's method, and our own script averages over energy, so counts and shares are approximate.", "A shell's centre is the mean energy of the middle 80% of its filled states, over all its element's atoms, and its marks are the means around their 10% and 90% points. Its count includes its share of the bonds, so a formally empty shell has one too.", "Energies are from the Fermi level, and states are counted down to −12 eV, or −17 for Ta 5d and P 3p. A shell may have gaps between its marks, so its centre is a mean and needn't be a level. Weight in a distant band can pull a mark far out, and the centre too.", "Densities of states are of both spins, and are converged to about 5%, except beside narrow peaks and in dips. Those at the Fermi level are averaged over about 0.1 eV, so beside a steep edge they take in its tail.", "The rest of the states lies in shells that aren't named, such as most elements' outer s, or in no orbital, as between the atoms. Most metals' empty p shells aren't projected on, so their neighbours' counts and shares take in part of that weight.", "These states are calculated without spin–orbit coupling, which would split Ta 5d."], "structure": {"cell": {"a": 6.301, "b": 3.711, "c": 7.162}, "sites": [["Ta", "4c", 0.0244, 0.25, 0.1718], ["Ru", "4c", 0.1451, 0.25, 0.5636], ["P", "4c", 0.2678, 0.25, 0.8753]], "relaxed_in": "r²SCAN", "starting_structure": "a calculated one from the Materials Project"}, "values": {"filled_shells": {"Ta 5d": {"electrons_per_atom": 4.1, "centre_eV": -3.37, "lower_mark_eV": -8.0, "upper_mark_eV": -0.7}, "Ru 4d": {"electrons_per_atom": 7.3, "centre_eV": -3.33, "lower_mark_eV": -6.5, "upper_mark_eV": -1.0}, "P 3p": {"electrons_per_atom": 3.5, "centre_eV": -5.93, "lower_mark_eV": -7.8, "upper_mark_eV": -2.6}}, "states_at_the_fermi_level_per_eV_per_atom": 0.2, "mean_states_per_eV_per_atom_in_ranges_from_the_fermi_level": {"−1.5 to 0 eV": 0.59, "−0.3 to 0 eV": 0.24, "0 to 0.3 eV": 0.24, "0 to 1.5 eV": 0.51}, "shares_at_the_fermi_level_percent": {"Ta 5d": 49, "Ru 4d": 40, "P 3p": 5, "the rest": 6}, "states_at_the_fermi_level_per_eV_per_atom_of_its_element": {"Ta 5d": 0.29, "Ru 4d": 0.23, "P 3p": 0.031}}, "ground_state": {"method": "r²SCAN", "program": "our DFT code", "energy_above_hull_meV_per_atom": 0, "magnetic_order": "none"}, "notes_on_the_results": {"notes": ["Within 1.5 eV of the Fermi level the density of states, per eV and atom and averaged over about 0.1 eV, is highest (0.87) at −1.35 eV. Within 1.5 eV of the Fermi level it is lowest (0.19) at +0.05 eV."]}, "run_times": {"this_property": ["Our DFT code, r²SCAN single point with density of states (12 atoms, 300 k-points, 1,782-point k-mesh for the density of states): 38 s on 16 vCPUs (AMD EPYC)."]}}